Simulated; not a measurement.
{"formula": "Sr3Al2Ge4", "space_group": "C2/m", "property": "phonon-limited electrical resistivity", "method": {"name": "An attempt at harmonic phonons and their coupling to the electrons by linear response in r²SCAN, without spin–orbit coupling", "program": "dft", "known_error": "In our tests it gave 0.35 to 1.6 times the measured resistivities of 37 compounds, and typically 0.85 times."}, "caution": "The crystal's structure or ground state is in some doubt; see the notes after the results.", "values": {"resistivity_300K_microohm_cm": null}, "structure": {"cell": {"a": 12.732, "b": 4.176, "c": 8.881, "beta": 110.5}, "sites": [["Sr", "2a", 0, 0, 0], ["Sr", "4i", 0.3951, 0, 0.3137], ["Al", "4i", 0.2946, 0, 0.6492], ["Ge", "4i", 0.1077, 0, 0.3912], ["Ge", "4i", 0.2882, 0, 0.9444]], "relaxed_in": "r²SCAN", "starting_structure": "a calculated one from the Materials Project"}, "ground_state": {"method": "r²SCAN", "program": "dft", "energy_above_hull_meV_per_atom": 0, "magnetic_order": "none"}, "notes_on_the_results": {"notes": ["No value is given. On its mesh of k-points, and without spin–orbit coupling, r²SCAN gives it a gap of about 0.3 eV, so the linear response wasn't started. The crystal may be a semiconductor, or a semimetal whose small pockets that mesh misses.", "The remaining notes are on the crystal's structure and ground state.", "The ground state's bands, in r²SCAN, touch or overlap only slightly, and that functional can close a real gap."]}, "run_times": {"this_property": ["r²SCAN single point, 2 runs (9 atoms): 9 s (60 k-points) and 15 s (200 k-points) on 4 vCPUs (Intel Xeon).", "r²SCAN relaxation, 2 runs (9 atoms): 8 s (108 k-points, 5 steps) and 8 s (200 k-points, 4 steps) on 16 vCPUs.", "Together these used 5.9 vCPU-minutes."]}}